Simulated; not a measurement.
{"material": "amorphous Ga₂O₃", "defect": "O vacancy", "method": "These results are calculated by density functional theory, in the hybrid HSE06 unless a key names another functional. The film is modelled by 6 periodic cells, with no surface, which were chosen from 8 for a low energy and a wide gap. First the learned potential PET-MAD-S 1.6 quenched them from the melt at about 50 K/ps, with springs to keep hot anions from pairing. r²SCAN then aged each by keeping whichever of over 100 local disturbances lowered it, and r²SCAN+rVV10 relaxed it to zero stress. Plain r²SCAN then relaxed its atoms once more. Each site is a random O atom of a cell. The film only relaxes about the defect, and isn't melted or annealed with it. The search can move the defect by a bond or more, and to another place at each charge. Our plane-wave PAW DFT code relaxed each charge at fixed volume and spin, first in r²SCAN (500 eV) from distorted starts and from the neighbouring charges' structures, and then in HSE06 (450 eV) from the best of those, at the k-point (¼, ¼, ¼), with Γ too for the band edges. Spin–orbit coupling and zero-point motion are left out. Charged cells have Kumagai and Oba's correction, and vertical levels that of Gake et al., both in our own code, with the film's dielectric constants from perturbation theory in r²SCAN, at Γ in one to three of its cells.", "known_error": "In our tests, mostly on vacancies, H and main-group guests in oxides and nitrides, a site's thermodynamic level in HSE06 moved by 0.05 eV in VASP at the same structures (root mean square), by 0.2 in a cell four times as large, and by 0.2 with 60% more starts, which moved a mean of six sites by 0.1. Most hardly moved, and a few by 1 eV or more. Those starts moved HSE06's vertical levels by 0.4 eV, and formation energies in both HSE06 and r²SCAN by 0.2, apart from two sites in Si₃N₄. Where we compared them, HSE06's gaps of such cells lay from about 1.5 eV under measured ones (SiO₂ and AlN) to about 1 over (Nb₂O₅), so whether a level near an edge is in a real film's gap isn't settled.", "check_against_measurements": "In HSE06, eleven vertical levels in amorphous oxides were 0.9 eV from measured absorption, photoemission and detrapping energies (root mean square), which misses our bar of 0.6, though an absorption also has the attraction that these leave out. The error in a change was 1.2 eV, against 2.1 for predicting none. HSE06's thermodynamic levels in two silicate glasses failed against redox potentials in melts: under 80% of pairs were in order, and changes were worse than predicting none. A melt compensates each charge and these cells don't, and the errors follow the defect's charge, by about 1 eV for each unit.", "definitions": "A level is the Fermi level at which two relaxed charges are equal in energy, whatever barrier lies between them. A vertical level keeps the atoms of its first charge, and has no attraction between electron and hole. Each method's edges are its own highest filled and lowest empty levels of the same cell with nothing added. They can be tail states, and they and the film's own traps can lie on the miscoordinated atoms that a fast quench leaves. U is the level at which a charge gains an electron less that at which it loses one. It is given only at sites where every carrier is on or beside the defect, so its mean needn't be the difference of the mean levels. A carrier counts as spread if under about half of it lies in a sphere of 15 atoms' volume. So small a cell can't hold a shallow, hydrogen-like state. A state with no unpaired electron is spin-restricted. Each method has its own state of each charge, which is the lowest that it found, except that one with a spread carrier has to be 0.7 eV lower to count, and one with a carrier trapped elsewhere 0.5 eV. Charges that weren't tried can be lower, as the film itself can trap further carriers. A bond is any contact within 0.45 Å of the covalent radii's sum that no third atom bridges at over 80°. Formation energies have the Fermi level at the method's own valence edge, and exchange atoms with O₂ molecules. They leave out what the glass itself gained, where undoing the defect shows a gain. That as first relaxed is of the vacancy where it was made, with no search. An atom's spin or share is that in its Voronoi cell.", "charges_tried": ["+2", "+1", "0", "−1", "−2"], "site": "1 of 6", "place_angstrom": [5.37, 5.64, 8.01], "bonds_of_the_O_that_was_there_in_r2scan": "Ga at 1.86, Ga at 1.92, Ga at 1.96 Å", "the_host_cells_atoms_by_number_of_bonds_in_r2scan": {"Ga": {"4": 16, "5": 20, "6": 6}, "O": {"2": 1, "3": 50, "4": 12}}, "structure_before_relaxing_made_from_the_r2scan_host": {"lattice_angstrom": [[11.111, 0.098, 0.059], [0.102, 10.433, 0.263], [0.052, 0.265, 10.515]], "positions_angstrom": {"Ga1": [1.2, 8.9, 10.68], "Ga2": [6.72, 6.31, 1.29], "Ga3": [4.69, 10.46, 4.02], "Ga4": [2.4, 1.36, 5.32], "Ga5": [0.75, 6.71, 3.29], "Ga6": [3.93, 7.1, 3.35], "Ga7": [7.64, 6.76, 4.57], "Ga8": [7.87, 10.58, 6.47], "Ga9": [4.87, 10.24, 7.3], "Ga10": [8.64, 5.41, 9.49], "Ga11": [9.61, 8.95, 4.11], "Ga12": [8.02, 1.93, 9.23], "Ga13": [0.39, 2.63, 6.72], "Ga14": [7.77, 4.08, 3.4], "Ga15": [0.97, 6.97, 7.98], "Ga16": [3.79, 9.96, 0.9], "Ga17": [10.51, 0.43, 1.22], "Ga18": [8.23, 3.24, 6.55], "Ga19": [3.12, 8.26, 6.11], "Ga20": [4.16, 3.68, 3.56], "Ga21": [2.59, 4.76, 1.36], "Ga22": [6.22, 7.37, 7.66], "Ga23": [4.3, 7.14, -0.04], "Ga24": [2.93, 4.66, 9.01], "Ga25": [0.08, 9.61, 6.34], "Ga26": [8.02, 1.29, 3.11], "Ga27": [6.53, 9.09, 2.54], "Ga28": [5.93, 2.19, 5.08], "Ga29": [11.17, 5.56, 0.23], "Ga30": [2.01, 1.66, 2.13], "Ga31": [10.14, 5.52, 5.84], "Ga32": [9.03, 7.78, 7.33], "Ga33": [10.0, 10.26, 9.36], "Ga34": [2.04, 0.91, 8.44], "Ga35": [4.84, 1.81, 9.4], "Ga36": [6.63, 9.51, 9.96], "Ga37": [2.34, 5.07, 5.67], "Ga38": [6.11, 4.3, 9.17], "Ga39": [0.19, 2.93, 9.98], "Ga40": [1.76, 9.59, 3.54], "Ga41": [5.45, 4.99, 6.27], "Ga42": [9.3, 7.79, 1.32], "O43": [0.67, 5.65, 4.84], "O44": [8.42, 4.74, 5.06], "O45": [9.87, 1.63, 9.94], "O46": [1.35, 1.06, 3.73], "O47": [4.57, 8.45, 7.22], "O48": [9.44, 6.3, 0.33], "O49": [6.98, 5.29, 10.53], "O50": [6.32, 3.35, 6.48], "O51": [10.19, 9.11, 7.94], "O52": [9.38, 10.47, 2.79], "O53": [3.31, 0.21, 2.27], "O54": [7.96, 6.62, 8.27], "O55": [5.05, 6.97, 1.65], "O56": [0.92, 10.22, 9.39], "O57": [5.86, 0.36, 5.68], "O58": [6.41, 2.52, 10.02], "O59": [6.35, 0.44, 2.95], "O60": [6.27, 6.57, 5.77], "O61": [1.62, 4.32, 10.32], "O62": [8.36, 1.51, 7.41], "O63": [7.78, 8.47, 3.81], "O64": [10.22, 7.58, 2.89], "O65": [8.16, 10.44, 9.82], "O66": [10.25, 4.5, 9.85], "O67": [0.38, 8.89, 4.62], "O68": [3.64, 5.74, 10.38], "O69": [8.52, 2.85, 2.34], "O70": [0.92, 5.52, 1.83], "O71": [4.03, 4.3, 5.38], "O72": [4.33, 3.49, 8.84], "O73": [3.28, 6.74, 5.17], "O74": [3.1, 8.75, 10.64], "O75": [2.18, 5.53, 7.55], "O76": [7.44, 8.9, 7.27], "O77": [5.54, 0.32, 8.58], "O78": [3.28, 0.93, 7.07], "O79": [2.23, 7.81, 2.95], "O80": [1.09, 9.78, 1.73], "O81": [7.93, 3.86, 8.5], "O82": [5.6, 9.77, 0.94], "O83": [10.49, 6.39, 7.51], "O84": [9.42, 10.05, 5.62], "O85": [0.97, 7.19, 9.83], "O86": [3.13, 3.08, 2.04], "O87": [3.21, 1.14, 9.99], "O88": [0.48, 1.89, 1.13], "O89": [9.24, 7.21, 5.5], "O90": [3.11, 9.82, 5.07], "O91": [5.81, 7.92, 9.49], "O92": [5.99, 3.47, 3.66], "O93": [4.11, 1.82, 4.41], "O94": [7.49, 8.07, 1.14], "O95": [7.46, 5.83, 2.9], "O96": [3.5, 5.32, 2.93], "O97": [1.15, 2.55, 8.43], "O98": [0.75, 0.82, 6.42], "O99": [10.28, 9.09, 0.47], "O100": [1.76, 3.19, 5.65], "O101": [7.83, 1.84, 4.92], "O102": [1.56, 8.43, 7.06], "O103": [5.03, 8.63, 3.61], "O104": [10.06, 3.75, 6.6]}}, "gap_in_hse06_ev": 3.86, "gap_in_r2scan_ev": 2.68, "levels": [{"charges": "+2/+1", "above_valence_edge_in_hse06_ev": 3.75, "below_conduction_edge_in_hse06_ev": 0.12, "above_valence_edge_in_r2scan_ev": 2.75}, {"charges": "+1/0", "above_valence_edge_in_hse06_ev": 2.42, "below_conduction_edge_in_hse06_ev": 1.45, "above_valence_edge_in_r2scan_ev": 1.59}, {"charges": "0/−1", "above_valence_edge_in_hse06_ev": 4.63, "below_conduction_edge_in_hse06_ev": -0.76, "above_valence_edge_in_r2scan_ev": 3.63, "notes_on_hse06": ["Here it lies above the conduction edge, so charge −1 is at best metastable."]}, {"charges": "−1/−2", "above_valence_edge_in_hse06_ev": 3.65, "below_conduction_edge_in_hse06_ev": 0.21, "above_valence_edge_in_r2scan_ev": 2.79, "notes_on_hse06": ["Here neither charge is the lowest anywhere in the gap."]}, {"charges": "+2/0", "above_valence_edge_in_hse06_ev": 3.08, "below_conduction_edge_in_hse06_ev": 0.78, "above_valence_edge_in_r2scan_ev": 2.17}, {"charges": "0/−2", "above_valence_edge_in_hse06_ev": 4.14, "below_conduction_edge_in_hse06_ev": -0.27, "above_valence_edge_in_r2scan_ev": 3.21, "notes_on_hse06": ["Here it lies above the conduction edge, so charge −2 is at best metastable."]}], "vertical_levels": [{"from_charge": "+1", "to_charge": "+2", "above_valence_edge_in_hse06_ev": 2.31, "below_conduction_edge_in_hse06_ev": 1.55}, {"from_charge": "0", "to_charge": "+1", "above_valence_edge_in_hse06_ev": 0.23, "below_conduction_edge_in_hse06_ev": 3.64}, {"from_charge": "−1", "to_charge": "0", "above_valence_edge_in_hse06_ev": 2.3, "below_conduction_edge_in_hse06_ev": 1.57}, {"from_charge": "−1", "to_charge": "−2", "above_valence_edge_in_hse06_ev": 4.77, "below_conduction_edge_in_hse06_ev": -0.91, "notes_on_hse06": ["Here it lies within the conduction band."]}, {"from_charge": "−2", "to_charge": "−1", "above_valence_edge_in_hse06_ev": 2.56, "below_conduction_edge_in_hse06_ev": 1.3}], "u_by_charge_in_hse06_ev": {"+1": -1.33, "0": 2.21, "−1": -0.98}, "neutral_formation_energy_as_first_relaxed_in_hse06_ev": 4.37, "neutral_formation_energy_as_first_relaxed_in_r2scan_ev": 4.56, "states_in_hse06": [{"charge": "+2", "unpaired_electrons": 0, "lowest_of_the_charges_tried_at_fermi_levels": "below 3.08 eV", "formation_energy_in_hse06_ev": -2.91, "formation_energy_in_r2scan_ev": -0.87, "correction_included_in_hse06_ev": 0.5, "O_atoms_that_moved_over_1.2_angstrom_and_may_have_moved_the_defect": 1, "unpaired_electrons_tried_in_either_method": [0], "starts": {"HSE06": 2, "r²SCAN": 9}, "largest_force_ev_per_angstrom": 0.013, "relaxed_positions_of_atoms_that_moved_over_0.15_angstrom": {"Ga2": [6.72, 6.27, 1.5], "Ga8": [7.8, 10.52, 6.63], "Ga9": [4.86, 10.36, 7.43], "Ga10": [8.53, 5.61, 9.66], "Ga12": [8.05, 1.56, 9.18], "Ga13": [0.51, 2.74, 6.72], "Ga14": [7.67, 4.01, 3.54], "Ga18": [8.34, 3.23, 6.3], "Ga19": [3.26, 8.23, 6.04], "Ga20": [4.22, 3.63, 3.29], "Ga21": [2.42, 4.7, 1.28], "Ga24": [3.51, 4.95, 8.69], "Ga25": [0.4, 9.63, 6.43], "Ga26": [7.99, 1.11, 3.37], "Ga28": [5.66, 2.43, 5.51], "Ga33": [10.21, 10.23, 9.28], "Ga34": [2.16, 1.08, 8.55], "Ga35": [4.96, 2.05, 9.31], "Ga38": [6.97, 3.46, 11.59], "Ga41": [5.62, 5.05, 6.45], "O44": [8.54, 4.83, 5.09], "O47": [4.64, 8.59, 7.17], "O48": [9.49, 6.43, 0.28], "O49": [7.14, 5.17, 10.83], "O50": [6.59, 3.52, 6.9], "O51": [10.11, 9.35, 7.65], "O52": [9.28, 10.42, 2.63], "O55": [5.0, 6.84, 1.72], "O56": [1.06, 10.19, 9.29], "O57": [5.93, 0.64, 5.94], "O58": [6.67, 2.43, 10.11], "O60": [6.38, 6.61, 5.9], "O61": [1.34, 4.41, 10.31], "O65": [8.25, 10.17, 9.67], "O66": [9.9, 4.42, 9.83], "O67": [0.2, 9.16, 4.68], "O69": [8.3, 2.74, 2.25], "O71": [4.78, 4.08, 5.11], "O72": [4.11, 3.29, 8.41], "O73": [3.46, 6.59, 5.23], "O77": [5.65, 0.43, 8.68], "O79": [2.16, 7.81, 3.18], "O81": [4.93, 5.9, 7.89], "O84": [8.84, 10.58, 5.14], "O86": [3.09, 3.05, 1.86], "O87": [3.38, 1.22, 10.0], "O92": [5.9, 3.64, 2.55], "O95": [7.48, 5.78, 3.07], "O96": [3.27, 5.24, 2.99], "O98": [0.77, 0.96, 6.25], "O100": [1.94, 3.3, 5.65], "O101": [7.44, 2.51, 4.69], "O102": [1.67, 8.35, 6.99]}}, {"charge": "+1", "unpaired_electrons": 1, "carriers": "on or beside the defect", "formation_energy_in_hse06_ev": 0.83, "formation_energy_in_r2scan_ev": 1.89, "correction_included_in_hse06_ev": 0.13, "O_atoms_that_moved_over_1.2_angstrom_and_may_have_moved_the_defect": 1, "atoms_with_most_spin": [{"atom": "Ga12", "spin": 0.38, "from_where_the_vacancy_was_made_angstrom": 4.9, "bonds": "O at 1.91, O at 1.95, O at 2.01, O at 2.04 Å"}, {"atom": "O58", "spin": 0.11, "from_where_the_vacancy_was_made_angstrom": 4.2, "bonds": "Ga at 1.80, Ga at 1.85, Ga at 2.04 Å"}], "other_minima": [{"uncorrected_energy_over_this_in_hse06_ev": 0.33, "unpaired_electrons": 1}], "unpaired_electrons_tried_in_either_method": [1], "starts": {"HSE06": 4, "r²SCAN": 22}, "largest_force_ev_per_angstrom": 0.029, "relaxed_positions_of_atoms_that_moved_over_0.15_angstrom": {"Ga2": [6.75, 6.28, 1.51], "Ga8": [7.83, 10.51, 6.67], "Ga9": [4.84, 10.34, 7.43], "Ga10": [8.54, 5.52, 9.68], "Ga13": [0.51, 2.73, 6.72], "Ga14": [7.67, 4.01, 3.56], "Ga18": [8.34, 3.21, 6.33], "Ga19": [3.25, 8.22, 6.04], "Ga20": [4.21, 3.64, 3.35], "Ga21": [2.46, 4.71, 1.29], "Ga24": [3.48, 4.94, 8.73], "Ga25": [0.38, 9.62, 6.44], "Ga26": [7.98, 1.11, 3.38], "Ga28": [5.65, 2.42, 5.54], "Ga34": [2.13, 1.03, 8.54], "Ga35": [4.86, 2.06, 9.38], "Ga38": [6.89, 3.44, 11.65], "Ga41": [5.61, 5.03, 6.5], "O49": [7.14, 5.14, 10.87], "O50": [6.58, 3.5, 6.91], "O51": [10.08, 9.33, 7.66], "O52": [9.29, 10.43, 2.64], "O54": [7.89, 6.48, 8.28], "O55": [5.02, 6.83, 1.74], "O56": [1.03, 10.14, 9.24], "O57": [5.94, 0.63, 5.98], "O58": [6.45, 2.32, 10.3], "O60": [6.38, 6.59, 5.93], "O61": [1.44, 4.4, 10.3], "O65": [8.21, 10.36, 9.67], "O66": [10.03, 4.45, 9.83], "O67": [0.19, 9.15, 4.68], "O69": [8.27, 2.74, 2.28], "O71": [4.71, 4.07, 5.19], "O72": [4.06, 3.29, 8.4], "O73": [3.45, 6.59, 5.23], "O77": [5.49, 0.4, 8.73], "O79": [2.16, 7.81, 3.17], "O81": [4.92, 5.89, 7.94], "O84": [8.82, 10.55, 5.14], "O92": [5.9, 3.69, 2.63], "O95": [7.51, 5.79, 3.08], "O96": [3.27, 5.25, 3.02], "O98": [0.75, 0.95, 6.25], "O100": [1.93, 3.29, 5.64], "O101": [7.42, 2.49, 4.71], "O102": [1.65, 8.34, 6.98]}}, {"charge": "0", "unpaired_electrons": 0, "carriers": "on or beside the defect", "lowest_of_the_charges_tried_at_fermi_levels": "above 3.08 eV", "formation_energy_in_hse06_ev": 3.25, "formation_energy_in_r2scan_ev": 3.48, "O_atoms_that_moved_over_1.2_angstrom_and_may_have_moved_the_defect": 2, "shortest_new_or_shortened_unbridged_contacts_between_the_films_cations": ["Ga35–Ga38 at 2.48 Å"], "other_minima": [{"uncorrected_energy_over_this_in_hse06_ev": 0.63, "unpaired_electrons": 0}, {"uncorrected_energy_over_this_in_hse06_ev": 1.12, "unpaired_electrons": 0}], "unpaired_electrons_tried_in_either_method": [0, 2], "starts": {"HSE06": 3, "r²SCAN": 41}, "largest_force_ev_per_angstrom": 0.038, "relaxed_positions_of_atoms_that_moved_over_0.15_angstrom": {"Ga2": [6.74, 6.35, 1.43], "Ga8": [7.91, 10.36, 6.62], "Ga9": [4.94, 10.46, 7.43], "Ga10": [8.48, 5.21, 9.64], "Ga12": [8.38, 1.74, 9.0], "Ga14": [7.65, 3.97, 3.38], "Ga18": [8.39, 3.13, 6.1], "Ga24": [3.44, 4.95, 8.78], "Ga26": [7.9, 1.22, 2.9], "Ga32": [9.01, 7.55, 7.46], "Ga33": [10.24, 10.09, 9.33], "Ga34": [2.15, 0.97, 8.53], "Ga35": [4.86, 2.23, 9.61], "Ga38": [6.62, 3.36, 10.95], "Ga41": [5.45, 4.91, 6.43], "O44": [8.62, 4.68, 4.88], "O45": [10.06, 1.45, 9.87], "O47": [4.65, 8.66, 7.19], "O49": [6.95, 5.22, 10.83], "O50": [6.53, 3.41, 6.39], "O54": [7.88, 6.32, 8.28], "O56": [1.08, 10.1, 9.34], "O57": [6.08, 0.52, 5.87], "O58": [7.73, 3.34, 9.4], "O60": [6.33, 6.46, 5.88], "O62": [8.5, 1.52, 7.17], "O65": [8.25, 10.37, 9.67], "O69": [7.85, 2.79, 1.87], "O72": [4.07, 3.31, 8.42], "O76": [7.47, 8.74, 7.41], "O77": [5.6, 0.61, 8.74], "O81": [4.93, 5.84, 7.93], "O92": [5.86, 3.45, 3.6], "O101": [7.91, 2.2, 4.48]}}, {"charge": "−1", "unpaired_electrons": 1, "carriers": "on or beside the defect", "formation_energy_in_hse06_ev": 7.88, "formation_energy_in_r2scan_ev": 7.11, "correction_included_in_hse06_ev": 0.18, "O_atoms_that_moved_over_1.2_angstrom_and_may_have_moved_the_defect": 2, "shortest_new_or_shortened_unbridged_contacts_between_the_films_cations": ["Ga35–Ga38 at 2.57 Å", "Ga12–Ga38 at 2.64 Å"], "atoms_with_most_spin": [{"atom": "Ga12", "spin": 0.26, "from_where_the_vacancy_was_made_angstrom": 4.9, "bonds": "O at 1.93, O at 1.93, O at 1.96, O at 1.96, Ga at 2.64 Å"}, {"atom": "Ga38", "spin": 0.23, "from_where_the_vacancy_was_made_angstrom": 4.1, "bonds": "O at 1.91, O at 1.91, Ga at 2.57, Ga at 2.64 Å"}, {"atom": "Ga35", "spin": 0.14, "from_where_the_vacancy_was_made_angstrom": 3.8, "bonds": "O at 1.78, O at 1.95, O at 1.98, Ga at 2.57 Å"}, {"atom": "O58", "spin": 0.11, "from_where_the_vacancy_was_made_angstrom": 3.4, "bonds": "Ga at 1.90, Ga at 1.92, Ga at 1.93 Å"}], "unpaired_electrons_tried_in_either_method": [1], "starts": {"HSE06": 1, "r²SCAN": 35}, "largest_force_ev_per_angstrom": 0.025, "relaxed_positions_of_atoms_that_moved_over_0.15_angstrom": {"Ga2": [6.84, 6.19, 1.42], "Ga7": [7.65, 6.63, 4.69], "Ga8": [7.91, 10.45, 6.65], "Ga9": [4.95, 10.47, 7.42], "Ga10": [8.54, 5.27, 9.49], "Ga12": [8.26, 1.88, 9.19], "Ga14": [7.68, 3.91, 3.56], "Ga16": [3.92, 10.04, 0.86], "Ga23": [4.42, 7.15, 0.1], "Ga24": [3.37, 4.96, 8.82], "Ga26": [7.94, 1.17, 3.04], "Ga27": [6.48, 8.92, 2.58], "Ga32": [8.97, 7.67, 7.45], "Ga33": [10.18, 10.18, 9.35], "Ga34": [2.16, 1.0, 8.54], "Ga35": [4.89, 2.25, 9.61], "Ga38": [6.84, 3.18, 11.0], "Ga41": [5.36, 4.96, 6.43], "O45": [10.04, 1.5, 9.92], "O47": [4.63, 8.68, 7.2], "O48": [9.45, 6.35, 0.14], "O49": [7.11, 5.06, 10.78], "O54": [7.82, 6.47, 8.26], "O55": [5.18, 6.91, 1.76], "O56": [1.07, 10.15, 9.34], "O57": [6.06, 0.52, 5.84], "O58": [8.06, 3.69, 8.54], "O59": [6.31, 0.31, 3.04], "O63": [7.71, 8.34, 3.87], "O65": [8.27, 10.37, 9.74], "O66": [10.16, 4.41, 10.01], "O69": [7.92, 2.75, 2.01], "O72": [4.05, 3.34, 8.47], "O74": [3.21, 8.76, 10.75], "O76": [7.43, 8.84, 7.42], "O77": [5.59, 0.61, 8.74], "O81": [4.86, 5.88, 7.93], "O84": [9.3, 10.12, 5.53], "O92": [5.85, 3.48, 3.6], "O95": [7.56, 5.68, 3.01], "O101": [7.88, 2.22, 4.58]}}, {"charge": "−2", "unpaired_electrons": 0, "carriers": "on or beside the defect", "formation_energy_in_hse06_ev": 11.53, "formation_energy_in_r2scan_ev": 9.9, "correction_included_in_hse06_ev": 0.61, "O_atoms_that_moved_over_1.2_angstrom_and_may_have_moved_the_defect": 2, "shortest_new_or_shortened_unbridged_contacts_between_the_films_cations": ["Ga12–Ga38 at 2.41 Å", "Ga35–Ga38 at 2.54 Å"], "unpaired_electrons_tried_in_either_method": [0], "starts": {"HSE06": 1, "r²SCAN": 41}, "largest_force_ev_per_angstrom": 0.03, "relaxed_positions_of_atoms_that_moved_over_0.15_angstrom": {"Ga2": [6.85, 6.16, 1.4], "Ga7": [7.66, 6.63, 4.69], "Ga8": [7.93, 10.48, 6.68], "Ga9": [4.95, 10.48, 7.48], "Ga10": [8.56, 5.27, 9.46], "Ga12": [8.26, 1.95, 9.27], "Ga14": [7.68, 3.91, 3.57], "Ga16": [3.98, 10.07, 0.82], "Ga23": [4.42, 7.16, 0.09], "Ga24": [3.37, 4.97, 8.81], "Ga27": [6.51, 8.91, 2.59], "Ga32": [8.98, 7.67, 7.44], "Ga33": [10.17, 10.18, 9.34], "Ga34": [2.18, 1.04, 8.55], "Ga35": [4.81, 2.4, 9.81], "Ga38": [6.96, 3.09, 10.96], "Ga41": [5.39, 4.97, 6.44], "O45": [10.09, 1.48, 9.93], "O47": [4.63, 8.68, 7.21], "O48": [9.5, 6.39, 0.08], "O49": [7.16, 5.03, 10.77], "O54": [7.82, 6.53, 8.28], "O55": [5.19, 6.89, 1.75], "O56": [1.09, 10.15, 9.3], "O57": [6.06, 0.54, 5.9], "O58": [8.22, 3.78, 8.42], "O59": [6.34, 0.3, 3.08], "O63": [7.73, 8.34, 3.88], "O65": [8.3, 10.31, 9.71], "O66": [10.17, 4.41, 10.08], "O69": [7.95, 2.75, 2.08], "O72": [3.98, 3.31, 8.5], "O74": [3.24, 8.79, 10.73], "O77": [5.5, 0.57, 8.83], "O81": [4.87, 5.88, 7.94], "O82": [5.75, 9.7, 1.01], "O84": [9.32, 10.13, 5.54], "O87": [3.18, 1.28, 10.12], "O94": [7.56, 7.92, 1.24], "O95": [7.52, 5.68, 3.01], "O98": [0.69, 0.83, 6.27], "O101": [7.88, 2.21, 4.64], "O104": [10.14, 3.73, 6.44]}}]}